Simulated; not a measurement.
{"formula": "Tl2Cu2SnS4", "space_group": "Ibam", "property": "relaxed structure and ground state", "method": {"name": "vdW-DF3-opt2", "program": "VASP 6.6.1", "in_general": "The crystal is relaxed with density functional theory in VASP, a plane-wave PAW code, using vdW-DF3-opt2, a nonlocal van der Waals functional, with spin. DFT starts from a learned potential's guess (PET-MAD or PET-OMat) where that lies near the starting structure, and from the starting structure too where the guess goes far. A few collinear magnetic orders are tried wherever a moment survives, and the relaxation keeps the starting symmetry unless such an order lowers it. All this is at 0 K, for perfectly ordered crystals, without zero-point energy, spin–orbit coupling or a Hubbard U. VASP gives the energies, forces and stresses, and our own optimiser moves the atoms and the cell, with the stress corrected for the finite cutoff.", "caveats": ["Spin–orbit coupling, which is left out, may narrow or close this gap. In our tests on 202 insulators with thallium, pooled over methods from PBE and r²SCAN to hybrids and G₀W₀, it took 0.15 eV off the gap in the median, and up to 1.0."]}, "values": {"volume_Å3_per_atom": 22.59, "density_g_per_cm3": 6.39, "formation_energy_eV_per_atom": -0.353, "band_gap_eV": 0.14, "least_direct_gap_eV": 0.57, "magnetic_order": "none"}, "structure": {"cell": {"a": 5.296, "b": 11.382, "c": 13.494}, "sites": [["Tl", "8j", 0.2366, 0.3786, 0], ["Cu", "8g", 0, 0.2766, 0.25], ["Sn", "4a", 0, 0, 0.25], ["S", "16k", 0.2354, 0.131, 0.1414]], "relaxed_in": "vdW-DF3-opt2", "starting_structure": "a measured one from the Crystallography Open Database", "before_relaxation": {"space_group": "Ibam", "cell": {"a": 5.379, "b": 11.268, "c": 13.413}, "sites": [["Tl", "8j", 0.2345, 0.3784, 0], ["Cu", "8g", 0, 0.2809, 0.25], ["Sn", "4a", 0, 0, 0.25], ["S", "16k", 0.2309, 0.1283, 0.1415]]}}, "measured": ["Measured at 175 K: a = 5.379 Å, b = 11.268 Å and c = 13.413 Å (McGuire et al., Chemistry of Materials, 2005; COD 4000522). The relaxed volume is 0.1% larger. In the measured cell, the relaxed fractional coordinates put every atom within 0.05 Å of its measured place."], "notes_on_the_results": {"notes": ["Relaxed Tl₂Cu₂SnS₄: space group Ibam, 18 atoms in the primitive cell, 22.59 Å³ per atom, 6.39 g/cm³", "Neighbours: Tl has 8 S at 3.26 to 3.45 Å and 1 Tl at 3.73 Å [TlS₈ cube]. Cu has 4 S (2 at 2.28 and 2 at 2.54 Å) and 2 Cu at 2.72 Å [CuS₄ tetrahedron, uneven bonds, angles 99 to 125°]. Sn has 4 S at 2.43 Å [SnS₄ tetrahedron, angles 104 to 118°]. S has 2 Cu at 2.28 and 2.54 Å, 1 Sn at 2.43 Å and 4 Tl at 3.26 to 3.45 Å. The shortest Cu–Sn distance is 3.15 Å, Tl–Cu 3.78 Å and Tl–Sn 3.90 Å.", "Formation energy: −0.353 eV per atom, from hcp Tl (space group P6_3/mmc), fcc Cu (space group Fm-3m), white Sn (space group I4_1/amd; vdW-DF3-opt2 puts this form 13 meV per atom lower than grey Sn) and orthorhombic S₈ (space group Fddd).", "Magnetism: no moments survive from a start with parallel spins.", "Band gap (vdW-DF3-opt2): 0.14 eV, indirect, from a point near k = (0.36, 0, 0) to Γ. The least direct gap is 0.57 eV, at Γ. Spin–orbit coupling, which is left out, may narrow or close this gap. In our tests on 202 insulators with thallium, pooled over methods from PBE and r²SCAN to hybrids and G₀W₀, it took 0.15 eV off the gap in the median, and up to 1.0. Here k is in the reciprocal axes of the conventional cell."]}, "run_times": {"this_calculation": ["VASP, vdW-DF3-opt2 single point, 2 runs (18 atoms): 1.8 min (12 k-points, spin-polarised, light settings) and 2.1 min (96 k-points) on 32 vCPUs (AMD EPYC).", "The learned potential PET-OMat, finite-difference Hessian to precondition DFT's relaxation, 2 runs (18 atoms): 10 to 19 s each on 4 vCPUs.", "VASP, vdW-DF3-opt2 relaxation, 2 runs (18 atoms): 4.1 min (72 k-points, 3 steps) and 5.9 min (24 k-points, 5 steps) on 32 vCPUs (AMD EPYC).", "VASP, vdW-DF3-opt2 single point with band energies (18 atoms, 72 k-points, bands at 90 k-points): 4.8 min on 32 vCPUs (AMD EPYC).", "Together these used 10 vCPU-hours."]}}